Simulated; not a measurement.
{"formula": "Cs3RbK2Cl6", "space_group": "C2/m", "property": "band gap", "method": {"name": "HSE06, without phonons or spin–orbit coupling, but for the values that name the coupling", "program": "dft"}, "structure": {"cell": {"a": 8.061, "b": 13.954, "c": 8.209, "beta": 109.11}, "sites": [["Cs", "2a", 0, 0, 0], ["Cs", "4g", 0, 0.3362, 0], ["Rb", "2d", 0, 0.5, 0.5], ["K", "4h", 0, 0.1673, 0.5], ["Cl", "4i", 0.232, 0, 0.7224], ["Cl", "8j", 0.2463, 0.329, 0.7259]], "relaxed_in": "r²SCAN+rVV10", "starting_structure": "a calculated one from the Alexandria database"}, "values": {"band_gap_eV": 6.32, "gap_type": "direct", "valence_top_at": "Γ", "conduction_bottom_at": "Γ", "least_direct_gap_eV": 6.32, "band_gap_with_spin_orbit_eV": 6.28}, "ground_state": {"method": "r²SCAN+rVV10", "program": "dft", "energy_above_hull_meV_per_atom": 30, "band_gap_eV": 5.5, "magnetic_order": "none"}, "notes_on_the_results": {"notes": ["The gap with spin–orbit coupling is HSE06's, less the 0.04 eV that the coupling takes from the gap in r²SCAN on this structure."], "on_the_method": {"known_error": "In our tests on 19 halides to which it gave over 6 eV, HSE06 was 2 eV narrower than the measured gap on average."}}, "run_times": {"this_property": ["HSE06 single point with band energies (12 atoms, 18 k-points, bands at 4 k-points): 25 s on 16 vCPUs (AMD EPYC).", "r²SCAN single point, 2 runs (12 atoms): 25 s (3×3×3 k-mesh) and 59 s (100 k-points) on 4 vCPUs (Intel Xeon).", "r²SCAN single point with band energies (12 atoms, 3×3×3 k-mesh, bands at 75 k-points): 20 s on 16 vCPUs (Intel Xeon).", "r²SCAN single point with band energies (12 atoms, 3×3×3 k-mesh, bands at 5 k-points): 10 s on 4 vCPUs (Intel Xeon).", "r²SCAN+SOC single point with band energies (12 atoms, 3×3×3 k-mesh, with a search for the band edges over many further k-points): 16 s on 16 vCPUs (Intel Xeon).", "Together these used 23 vCPU-minutes.", "Of these, the runs added for a study of the band edges with spin–orbit coupling (methods run: r²SCAN, r²SCAN+SOC) used 16 vCPU-minutes.", "A calculation may also rest on runs that weren't added for it."]}}